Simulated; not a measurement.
{"formula": "Ag2InAlSe4", "space_group": "I-4", "property": "band gap", "method": {"name": "HSE06, without phonons or spin–orbit coupling, but for the values that name the coupling", "program": "dft", "known_error": "In our tests on 80 compounds of Cu or Ag, HSE06 missed the measured gap by 0.35 eV on average, and was usually too narrow."}, "structure": {"cell": {"a": 6.049, "c": 11.323}, "sites": [["Ag", "2a", 0, 0, 0], ["Ag", "2c", 0, 0.5, 0.25], ["In", "2b", 0, 0, 0.5], ["Al", "2d", 0, 0.5, 0.75], ["Se", "8g", 0.2292, 0.2652, 0.632]], "relaxed_in": "r²SCAN+rVV10", "starting_structure": "a calculated one from the Materials Project"}, "values": {"band_gap_eV": 1.61, "gap_type": "direct", "valence_top_at": "Γ", "conduction_bottom_at": "Γ", "least_direct_gap_eV": 1.61, "band_gap_with_spin_orbit_eV": 1.57}, "ground_state": {"method": "r²SCAN+rVV10", "program": "dft", "energy_above_hull_meV_per_atom": 1, "band_gap_eV": 1.03, "magnetic_order": "none"}, "notes_on_the_results": {"notes": ["The gap with spin–orbit coupling is HSE06's, less the 0.04 eV that the coupling takes from the gap in r²SCAN on this structure."]}, "run_times": {"this_property": ["HSE06 single point with band energies (8 atoms, 75 k-points, bands at 2 k-points): 51 s on 16 vCPUs (AMD EPYC).", "r²SCAN single point, 2 runs (8 atoms): 6 s (4×4×4 k-mesh) and 10 s (200 k-points) on 4 vCPUs (AMD EPYC).", "r²SCAN single point with band energies, 2 runs (8 atoms, 4×4×4 k-mesh): 7 s (bands at 3 k-points) and 20 s (bands at 62 k-points) on 4 vCPUs (AMD EPYC).", "r²SCAN+SOC single point with band energies (8 atoms, 4×4×4 k-mesh, with a search for the band edges): 1.7 min on 16 vCPUs (AMD EPYC).", "Together these used 43 vCPU-minutes.", "Of these, the runs added for a study of the band edges with spin–orbit coupling used 30 vCPU-minutes."]}}